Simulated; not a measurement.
{"formula": "Rb2Ti6O13", "space_group": "C2/m", "property": "effective masses", "method": {"name": "r²SCAN without spin–orbit coupling or phonons, as the bare bands' conductivity masses, averaged over each edge's carriers at 300 K", "program": "The DFT code and BoltzTraP2 26.3.1"}, "notes": ["A carrier's mass is the harmonic mean over directions.", "The distance to the next band is the least at one k-point, among the states within 0.1 eV of the edge.", "Values are capped at 50 mₑ. A heavier mass is only rough, and the interpolation's noise can make it far too light.", "Coordinates of k are in the reciprocal axes of the conventional cell.", "The remaining notes are on the crystal's structure and ground state.", "In a wide-gap oxide of Ti, V, Nb, Ta, Mo or W, the gap in r²SCAN is typically 0 to 15% below the measured edge of absorption, by our tests."], "caution": "Some of these results are doubtful; see the notes after them.", "values": {"electron_mass_mₑ": 6.0, "electron_masses_by_direction_mₑ": {"along b": 3.3, "at 6° from [10−1]": 9.6, "at 21° from the normal to the ab plane": 11}, "electron_density_of_states_mass_mₑ": 6.3, "effective_density_of_conduction_states_at_300_K_per_cm3": 4e+20, "conduction_bottom_at": "Γ", "distance_to_the_next_conduction_band_eV": 0.01, "hole_mass_mₑ": 6.7, "hole_masses_by_direction_mₑ": {"along b": 2.5, "at 8° from the normal to the bc plane": 23, "at 8° from c": "over 50"}, "hole_density_of_states_mass_mₑ": 8.2, "effective_density_of_valence_states_at_300_K_per_cm3": 5.9e+20, "valence_top_at": "zone-boundary point k = (0.5, 0.5, −0.5)", "distance_to_the_next_valence_band_eV": 0.0}, "structure": {"cell": {"a": 15.974, "b": 3.812, "c": 9.123, "beta": 100.49}, "sites": [["Rb", "4i", 0.455, 0, 0.2503], ["Ti", "4i", 0.1144, 0, 0.0953], ["Ti", "4i", 0.1742, 0, 0.4376], ["Ti", "4i", 0.234, 0, 0.78], ["O", "2a", 0, 0, 0], ["O", "4i", 0.0824, 0, 0.2896], ["O", "4i", 0.1393, 0, 0.6155], ["O", "4i", 0.1697, 0, 0.9172], ["O", "4i", 0.2383, 0, 0.2383], ["O", "4i", 0.2963, 0, 0.5718], ["O", "4i", 0.3588, 0, 0.89]], "relaxed_in": "r²SCAN", "starting_structure": "a calculated one from the Materials Project"}, "ground_state": {"method": "r²SCAN", "program": "dft", "energy_above_hull_meV_per_atom": 0, "magnetic_order": "none"}, "notes_on_the_results": {"notes": ["Holes, whose edge lies at the zone-boundary point k = (0.5, 0.5, −0.5): 2.54 mₑ along b, 23.3 at 8° from the normal to the bc plane and 72 at 8° from c, with a harmonic mean of 6.65. Their density-of-states mass, with all bands and valleys, is 8.17 mₑ. At the edge's own wavevector, the next band lies 0.11 eV lower. Among the states within 0.1 eV of the edge, that vertical distance falls to zero."], "on_the_method": {"known_error": "We have no test on bands as narrow as its electrons' and holes', whose masses depend strongly on the functional, and whose real carriers often hop as small polarons."}}, "run_times": {"this_property": ["r²SCAN single point with band energies, 4 runs (21 atoms, 36 k-points): from 11 s (bands at 69 k-points) to 27 s (bands at 301 k-points) on 16 vCPUs (AMD EPYC), summing to 78 s.", "r²SCAN single point with band energies (21 atoms, 36 k-points, bands at 12 k-points): 10 s on 4 vCPUs (AMD EPYC).", "BoltzTraP2, band interpolation and Boltzmann transport (21 atoms, 9 bands, 342 irreducible k-points): 8 s on 4 vCPUs (AMD EPYC).", "Together these used 22 vCPU-minutes."]}}